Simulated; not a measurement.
{"material": "amorphous SiO₂/largely crystalline HfO₂ with an oxide layer of 50% Pr and 50% Ti, at 3.6×10¹⁴ cations/cm²", "family": "thinner and thicker dipole layers between amorphous silica and largely crystalline hafnia", "design": {"dopant": "Pr", "codopant": "Ti", "share": 50, "cations": 4}, "added_cations_1e14_per_cm2": {"Pr": 1.81, "Ti": 1.81}, "method": "Learned potentials made this structure. NEP89 quenched the two films, and PET-MAD relaxed them, and then, with every mass set to 25 u, melted the middle of the stack at 5000 K, held it at 3200 K for 4.5 ps, cooled it to 1400 K in 9 ps and then to 100 K, and relaxed it. r²SCAN in our DFT code at 500 eV (PAW, Γ point, dipole correction) then relaxed it for up to 12 steps, towards 0.12 eV/Å. Atoms tagged 0 stayed where the potentials put them, and those tagged 2 moved as one body. The undoped stacks' and crystalline oxides' values were calculated beforehand in our DFT code, with the same PAW files. A threshold shift is the vacuum step of a blank, which is the same stack with a layer of HfO₂, less this stack's. The learned potential is poor for open 4f shells, so it melted La in place of Pr, and only the DFT relaxation tells the two apart. There Pr is trivalent, with its 4f electrons held in the core, so their levels are left out of the gap. The blank's layer has as many cations as this one. What HSE06 adds to the blank is taken from a blank with eight. No cell was tested for whether bonds still join the silica to the hafnia.", "check_against_measurements": "At this dose the method failed its check. With La, Al and Y, mean shifts from the blank were 0.165 V off, where predicting no shift gives 0.166, though the three came out in the measured order. From the stack with no layer, which wasn't the check's zero, they were 0.05 V off. The measured values were interpolated or scaled from other doses, and the other elements and quantities are unchecked at this one. No measured shift was compared for Pr. Measured with Ti alone, in other stacks: about +0.25 V for 1 nm of its oxide (Maeng et al., Applied Physics Letters 96, 082905, 2010).", "limits": "There is no silicon channel, gate metal or fixed charge, and the layer was put at the interface by hand. The potentials have no explicit long-range electrostatics. PET-MAD's energies favour large dipoles more than r²SCAN's do, so it probably exaggerates differences between layers. The slab's free faces can set its gap. The melt's height is fixed by an assumed volume for each oxide, which the added thickness mostly repeats.", "note": "This is one small glass. Its step scatters from glass to glass by 0.6 to 1.2 V, depending on the layer, so only the mean of many is a prediction. A state's shares are as our DFT code divides it among the atoms, and another division would give other shares.", "caution": "Some of these results are doubtful; see the notes after them.", "zero_of_the_shifts": "The blank only adds HfO₂ to HfO₂, which should shift nothing, yet its vacuum step lies 0.21 ± 0.05 V from that of the stack with no layer, for an unknown cause. So the zero of these shifts is unsure by about that much, and those from the blank were mostly more negative than the measured ones.", "threshold_shift_of_all_cells_V": {"mean": -0.266, "standard_error": 0.067, "cells": 128, "mean_from_the_stack_with_no_layer": -0.053}, "r2SCAN": {"vacuum_step_hafnia_less_silica_eV": -1.846, "slab_gap_eV": 3.024, "highest_filled_state_shares": {"Si": 0.04, "O": 0.93, "Hf": 0.0, "Ti": 0.0, "Pr": 0.03}, "lowest_empty_state_shares": {"Si": 0.01, "O": 0.18, "Hf": 0.0, "Ti": 0.8, "Pr": 0.0}, "threshold_shift_V": -0.09, "largest_force_left_eV_per_angstrom": 0.05, "dopants": {"Pr": {"effective_coordination_number": 4.39, "oxygen_bond_angstrom": 2.339, "share_of_its_oxygens_on_Si": 0.4, "share_of_its_oxygens_on_Hf": 0.4}, "Ti": {"effective_coordination_number": 3.28, "oxygen_bond_angstrom": 1.798, "share_of_its_oxygens_on_Si": 0.5, "share_of_its_oxygens_on_Hf": 0.17}}, "Si_O_Si_bridges": 41, "oxygens_on_one_Si": 15, "O_O_bonds": 0}, "structure_from_the_learned_potentials": {"cell_angstrom": [10.5, 10.5, 28.0], "elements": "Si O O O O Si Si O O O Si O Si O O Si Si O Si Si O O O O O O O Si O O Si O O O O O O O Si O Si Si O O Si O Si O O O O Si O O O O Si O O O Si O O Si O O Si O O Si Si Si O Hf Hf O O O O O O O O Hf O Hf O O O O O Hf O Hf O Hf O O O O O Hf Hf O O Hf Hf O O O O O Hf Hf O O O O Hf Hf O O O O Hf Hf O O O O Hf Hf O O Hf Hf O Hf Hf O O O Hf O O O Ti O O Pr O O O Pr Ti", "tags": "00000101101101110010101010110010110000110110010101101101111000011010010022122212111111222121212112212111221211122211112212211211122222211221221111111111111", "positions_angstrom": [[2.89, 8.423, 5.966], [7.888, 6.806, 6.314], [8.286, 2.009, 7.292], [9.665, 8.575, 5.818], [4.387, 8.602, 5.39], [7.468, 2.948, 14.993], [6.776, 9.222, 8.847], [4.28, 3.957, 9.61], [10.361, 5.287, 12.845], [8.072, 8.752, 7.983], [1.659, 7.803, 13.761], [4.905, 10.234, 13.956], [1.938, 3.24, 7.033], [7.174, 0.066, 9.595], [7.398, 3.338, 16.601], [9.173, 5.204, 10.024], [1.843, 8.073, 8.507], [3.144, 2.26, 6.553], [3.807, 9.452, 15.245], [1.388, 6.0, 6.508], [5.893, 2.116, 10.757], [4.971, 0.527, 5.801], [1.76, 7.023, 12.34], [1.742, 9.541, 5.608], [9.716, 3.657, 9.897], [8.966, 5.626, 8.502], [7.88, 5.347, 10.926], [9.782, 4.659, 14.222], [0.643, 9.047, 7.966], [0.4, 2.81, 6.729], [9.908, 2.096, 10.221], [2.182, 4.626, 6.27], [4.351, 6.633, 11.037], [8.918, 0.458, 18.801], [7.006, 9.18, 5.556], [5.868, 2.868, 6.245], [1.496, 6.551, 8.039], [10.315, 5.756, 6.21], [4.243, 8.101, 10.463], [5.854, 8.255, 9.812], [8.16, 8.385, 6.389], [7.084, 0.958, 10.912], [8.225, 4.02, 14.039], [10.125, 0.452, 6.338], [8.85, 5.644, 6.879], [3.112, 2.4, 11.113], [0.329, 9.528, 6.428], [2.656, 8.256, 9.907], [4.987, 1.571, 8.304], [10.267, 0.426, 16.687], [10.409, 6.187, 10.5], [9.874, 1.693, 7.31], [8.541, 1.608, 10.986], [6.635, 0.097, 12.194], [2.157, 7.042, 5.53], [6.156, 8.027, 12.939], [5.519, 9.426, 12.616], [0.51, 1.952, 11.392], [9.565, 5.724, 15.413], [5.635, 9.435, 7.72], [4.702, 1.822, 6.712], [6.578, 3.609, 8.606], [3.113, 8.473, 7.583], [0.914, 5.806, 11.698], [0.196, 8.464, 13.886], [1.97, 3.516, 8.618], [2.732, 3.656, 10.094], [10.328, 1.296, 8.795], [8.047, 4.34, 6.415], [5.383, 2.806, 9.329], [7.188, 3.207, 7.137], [5.518, 9.542, 6.107], [3.565, 1.944, 20.782], [0.064, 0.474, 22.175], [8.818, 1.832, 17.303], [7.06, 1.944, 20.786], [5.309, 4.431, 22.552], [5.315, 6.872, 22.603], [5.282, 8.819, 18.711], [5.316, 9.681, 22.548], [2.641, 9.026, 16.52], [1.944, 4.689, 11.072], [8.985, 8.447, 18.957], [3.31, 9.795, 18.317], [4.662, 4.013, 12.772], [0.076, 9.774, 18.39], [0.061, 4.472, 20.595], [0.059, 7.195, 20.79], [0.07, 9.723, 20.591], [7.895, 9.603, 14.758], [1.817, 9.678, 22.546], [5.554, 7.208, 17.203], [3.562, 4.472, 20.596], [1.782, 7.196, 16.811], [0.062, 1.946, 20.789], [6.968, 4.502, 18.349], [1.803, 8.493, 18.849], [3.562, 7.193, 20.792], [8.81, 4.431, 22.55], [6.95, 5.876, 16.658], [7.067, 7.191, 20.783], [9.822, 9.819, 14.995], [8.886, 6.818, 16.993], [4.989, 8.408, 15.692], [1.816, 1.62, 22.598], [3.565, 0.474, 22.173], [3.756, 4.57, 18.455], [8.808, 6.876, 22.61], [4.118, 0.316, 16.233], [3.506, 6.448, 17.438], [6.873, 0.603, 17.225], [3.568, 9.718, 20.591], [7.063, 5.725, 22.179], [8.811, 3.061, 21.077], [5.327, 3.31, 18.933], [10.421, 3.042, 17.046], [0.317, 3.378, 14.349], [10.324, 8.42, 16.664], [7.061, 0.476, 22.177], [8.812, 8.311, 21.074], [1.869, 0.587, 18.372], [1.81, 4.428, 22.551], [8.816, 9.684, 22.542], [5.484, 5.837, 18.75], [6.459, 0.336, 15.276], [1.812, 8.309, 21.074], [0.455, 6.057, 17.699], [1.86, 3.67, 18.933], [3.512, 3.676, 16.756], [5.31, 1.624, 22.605], [5.312, 3.063, 21.077], [5.315, 8.309, 21.076], [1.806, 6.87, 22.604], [7.063, 9.721, 20.594], [0.058, 5.724, 22.18], [7.306, 9.653, 18.538], [8.348, 1.565, 15.223], [1.813, 3.062, 21.075], [3.56, 5.723, 22.182], [6.109, 2.236, 14.427], [8.81, 1.624, 22.604], [7.064, 4.469, 20.595], [10.455, 4.354, 18.533], [1.865, 6.704, 14.942], [2.803, 8.954, 14.015], [7.354, 8.267, 17.109], [1.016, 2.098, 13.16], [2.776, 2.113, 13.793], [8.672, 3.157, 18.943], [2.092, 2.135, 16.357], [0.394, 0.697, 13.972], [8.692, 5.618, 18.556], [4.333, 9.384, 11.504], [6.11, 5.9, 12.167], [4.228, 2.419, 12.627]]}, "structure_after_r2SCAN": {"cell_angstrom": [10.5, 10.5, 28.0], "elements": "Si O O O O Si Si O O O Si O Si O O Si Si O Si Si O O O O O O O Si O O Si O O O O O O O Si O Si Si O O Si O Si O O O O Si O O O O Si O O O Si O O Si O O Si O O Si Si Si O Hf Hf O O O O O O O O Hf O Hf O O O O O Hf O Hf O Hf O O O O O Hf Hf O O Hf Hf O O O O O Hf Hf O O O O Hf Hf O O O O Hf Hf O O O O Hf Hf O O Hf Hf O Hf Hf O O O Hf O O O Ti O O Pr O O O Pr Ti", "tags": "00000101101101110010101010110010110000110110010101101101111000011010010022122212111111222121212112212111221211122211112212211211122222211221221111111111111", "positions_angstrom": [[2.89, 8.423, 5.966], [7.888, 6.806, 6.314], [8.286, 2.009, 7.292], [9.665, 8.575, 5.818], [4.387, 8.602, 5.39], [7.825, 2.616, 14.917], [6.776, 9.222, 8.847], [4.291, 3.902, 9.637], [10.476, 5.164, 12.792], [8.072, 8.752, 7.983], [1.834, 7.604, 13.71], [5.235, 9.712, 14.039], [1.938, 3.24, 7.033], [7.179, 0.066, 9.59], [7.752, 2.968, 16.528], [9.228, 5.168, 10.008], [1.843, 8.073, 8.507], [3.144, 2.26, 6.553], [4.148, 8.878, 15.188], [1.388, 6.0, 6.508], [5.879, 2.076, 10.754], [4.971, 0.527, 5.801], [1.889, 6.916, 12.25], [1.742, 9.541, 5.608], [9.833, 3.647, 9.891], [8.966, 5.626, 8.502], [7.935, 5.207, 10.913], [10.051, 4.403, 14.14], [0.643, 9.047, 7.966], [0.4, 2.81, 6.729], [9.933, 2.08, 10.216], [2.182, 4.626, 6.27], [4.394, 6.544, 10.954], [9.272, 0.014, 18.695], [7.006, 9.18, 5.556], [5.868, 2.868, 6.245], [1.496, 6.551, 8.039], [10.315, 5.756, 6.21], [4.277, 8.036, 10.44], [5.855, 8.234, 9.769], [8.16, 8.385, 6.389], [7.114, 0.95, 10.906], [8.547, 3.686, 13.954], [10.125, 0.452, 6.338], [8.85, 5.644, 6.879], [3.064, 2.354, 11.135], [0.329, 9.528, 6.428], [2.689, 8.247, 9.9], [4.987, 1.571, 8.304], [10.645, 0.133, 16.604], [10.432, 6.18, 10.494], [9.874, 1.693, 7.31], [8.528, 1.667, 10.964], [6.657, 0.091, 12.187], [2.157, 7.042, 5.53], [6.546, 7.898, 12.624], [5.742, 9.236, 12.528], [0.52, 1.79, 11.362], [9.828, 5.402, 15.376], [5.635, 9.435, 7.72], [4.702, 1.822, 6.712], [6.578, 3.609, 8.606], [3.113, 8.473, 7.583], [0.968, 5.748, 11.647], [0.378, 8.288, 13.801], [1.97, 3.516, 8.618], [2.737, 3.609, 10.074], [10.328, 1.296, 8.795], [8.047, 4.34, 6.415], [5.401, 2.786, 9.316], [7.188, 3.207, 7.137], [5.518, 9.542, 6.107], [3.898, 1.468, 20.654], [0.397, -0.002, 22.047], [9.14, 1.449, 17.238], [7.393, 1.468, 20.658], [5.643, 3.956, 22.424], [5.648, 6.397, 22.474], [5.592, 8.335, 18.623], [5.649, 9.205, 22.42], [2.933, 8.651, 16.448], [1.979, 4.64, 11.025], [9.279, 7.995, 18.812], [3.681, 9.413, 18.222], [4.794, 3.877, 12.809], [0.422, 9.372, 18.258], [0.394, 3.996, 20.467], [0.392, 6.719, 20.661], [0.403, 9.247, 20.462], [8.095, 9.338, 14.711], [2.15, 9.202, 22.418], [5.805, 6.731, 17.115], [3.895, 3.997, 20.468], [2.111, 6.805, 16.748], [0.396, 1.471, 20.66], [7.279, 4.087, 18.262], [2.144, 8.077, 18.724], [3.896, 6.717, 20.664], [9.144, 3.956, 22.422], [7.258, 5.475, 16.604], [7.4, 6.715, 20.655], [10.023, 9.613, 14.911], [9.161, 6.488, 16.95], [5.014, 7.521, 15.462], [2.15, 1.144, 22.47], [3.898, -0.002, 22.045], [4.052, 4.003, 18.295], [9.142, 6.4, 22.482], [4.742, -0.418, 16.317], [3.724, 5.858, 17.342], [7.262, 0.282, 17.195], [3.902, 9.242, 20.463], [7.396, 5.249, 22.051], [9.144, 2.586, 20.949], [5.684, 2.811, 18.822], [10.701, 2.752, 16.878], [0.681, 3.19, 14.174], [10.558, 8.136, 16.557], [7.395, 0.0, 22.049], [9.145, 7.836, 20.946], [2.226, 0.192, 18.221], [2.143, 3.952, 22.422], [9.15, 9.208, 22.414], [5.743, 5.353, 18.634], [6.689, 0.082, 15.27], [2.145, 7.833, 20.946], [0.714, 5.748, 17.626], [2.148, 3.231, 18.796], [3.865, 3.039, 16.647], [5.644, 1.149, 22.477], [5.645, 2.588, 20.949], [5.649, 7.834, 20.948], [2.14, 6.394, 22.476], [7.396, 9.245, 20.466], [0.391, 5.248, 22.052], [7.623, 9.234, 18.415], [8.727, 1.244, 15.131], [2.146, 2.586, 20.947], [3.893, 5.247, 22.054], [6.431, 1.949, 14.402], [9.144, 1.148, 22.476], [7.397, 3.993, 20.467], [10.765, 4.007, 18.411], [2.018, 6.457, 14.844], [3.019, 8.7, 13.975], [7.56, 7.892, 16.961], [1.314, 1.86, 13.016], [3.088, 1.784, 13.727], [9.035, 2.74, 18.843], [2.187, 1.71, 16.18], [0.719, 0.51, 13.949], [8.987, 5.213, 18.48], [4.433, 9.252, 11.559], [6.142, 5.767, 12.072], [4.369, 2.304, 12.494]]}, "notes_on_the_results": {"known_limit": "Where our DFT code holds a lanthanide's 4f shell in the core, it uses pslibrary's PAW files with an added f projector. That projector was set by agreement with VASP, so a repeat in VASP isn't wholly independent. "}, "run_times": ["melt and quench of 2 cells with the learned potential PET-MAD, 64 runs (155 atoms): 2,982 to 7,378 s each on 4 vCPUs (AMD EPYC, Intel Xeon).", "r²SCAN relaxation in our DFT code, 128 runs (155 atoms): 131 to 1,157 s each on 16 vCPUs (AMD EPYC, Intel Xeon).", "HSE06 single point in our DFT code, 4 runs (155 atoms): 582 to 663 s each on 16 vCPUs (AMD EPYC)."]}